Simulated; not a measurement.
{"formula": "Sr5Ga2Sn5", "space_group": "C2/m", "property": "relaxed structure and formation energy", "method": {"name": "r²SCAN", "program": "dft", "known_error": "On alloys and other crystals with few anions or none in our tests, it missed measured formation enthalpies by 0.05 eV per atom and volumes by 1.5% on average. Its competing phases and elements may have used any of our builds. Put on one zero, their energies agreed within 0.13 meV per atom in nine of ten, but about one magnetic run in fifty ended in another state."}, "notes": ["A learned potential took the relaxation's first steps, and DFT finished it. No distortion of lower symmetry was looked for, except any that an order of spins or orbitals brings, so the crystal may be unstable against one.", "The values with spin–orbit coupling rest on a further run, with no atom moved. All the others leave it out.", "The hull is built from a list of measured and predicted phases of these elements, in the same method. Most of those were relaxed by a learned potential and then loosely by DFT, which in a few left the potential's cell as it was.", "The states at the Fermi level are averaged over about 0.1 eV.", "A label such as Sr1 counts that element's sites, in the structure's order.", "The formation energy is relative to fcc Sr (ferromagnetic in r²SCAN, unlike the real metal; the moments lower that metal by about 8 meV per Sr atom), α-Ga and grey Sn.", "Our list of phases has no other structure of this formula, so none was compared.", "r²SCAN puts grey tin, the reference for Sn, about 0.1 eV per atom too far below white tin, the metal (against the real difference in Mehl et al., arXiv:2010.07168). So a metal's formation energy can be about 0.1 eV too high for each Sn atom, as our fit to measured intermetallics also finds, with a wide scatter. That changes its energy above the hull only where elemental Sn is a competing phase."], "values": {"formation_energy_eV_per_atom": -0.62, "energy_above_hull_meV_per_atom": 95, "cohesive_energy_eV_per_atom": 3.2, "band_gap_eV": 0.0, "states_at_fermi_level_per_eV_per_atom": 0.42, "unenhanced_sommerfeld_coefficient_mJ_per_K2_per_mol_of_atoms": 0.99, "density_g_per_cm3": 5.02, "volume_Å3_per_atom": 32.28, "magnetic_order": "none", "formation_energy_with_spin_orbit_eV_per_atom": -0.623, "band_gap_with_spin_orbit_eV": 0.0, "states_at_fermi_level_with_spin_orbit_per_eV_per_atom": 0.4, "dimensions_of_bonding": 3, "is_polar": false, "nearest_neighbours_Å": {"Ga–Sn": 2.64, "Sn–Sn": 3.22, "Sr–Ga": 3.4, "Sr–Sn": 3.44}, "neighbours": {"Sr1": "4 Ga at 3.40 Å and 6 Sn (2 at 3.53 and 4 at 3.57 Å)", "Sr2": "3 Ga (2 at 3.40 and 1 at 3.64 Å), 7 Sn at 3.45 to 3.61 Å and 1 Sr at 3.86 Å", "Sr3": "7 Sn at 3.44 to 3.91 Å, 1 Ga at 3.73 Å and 1 Sr at 3.86 Å", "Ga": "3 Sn (1 at 2.64 and 2 at 2.65 Å) and 6 Sr (4 at 3.40, 1 at 3.64 and 1 at 3.73 Å)", "Sn1": "2 Sn at 3.22 Å and 8 Sr (4 at 3.54 and 4 at 3.91 Å)", "Sn2": "2 Ga at 2.65 Å (109° apart), 1 Sn at 3.22 Å and 6 Sr at 3.44 to 3.55 Å", "Sn3": "1 Ga at 2.64 Å and 7 Sr at 3.46 to 3.61 Å"}, "lowest_mixture_of_other_formulas": [{"formula": "SrSn", "space_group": "Cmcm", "share_of_atoms": 0.5, "formation_energy_eV_per_atom": -0.795, "structure_is_from": "the Materials Project"}, {"formula": "SrGaSn", "space_group": "P6_3/mmc", "share_of_atoms": 0.5, "formation_energy_eV_per_atom": -0.635, "structure_is_from": "the Materials Project"}], "energy_above_that_mixture_meV_per_atom": 95}, "structure": {"cell": {"a": 17.474, "b": 4.316, "c": 12.883, "beta": 127.11}, "sites": [["Sr", "2a", 0, 0, 0], ["Sr", "4i", 0.31, 0, 0.4163], ["Sr", "4i", 0.3808, 0, 0.1848], ["Ga", "4i", 0.3785, 0, 0.7447], ["Sn", "2c", 0, 0, 0.5], ["Sn", "4i", 0.0722, 0, 0.3216], ["Sn", "4i", 0.2976, 0, 0.8636]], "relaxed_in": "r²SCAN", "before_relaxation": {"source": "a calculated one from the Alexandria database", "space_group": "C2/m", "cell": {"a": 17.058, "b": 4.618, "c": 13.051, "beta": 130.75}, "sites": [["Sr", "2a", 0, 0, 0], ["Sr", "4i", 0.3133, 0, 0.4246], ["Sr", "4i", 0.3729, 0, 0.1694], ["Ga", "4i", 0.3861, 0, 0.7499], ["Sn", "2c", 0, 0, 0.5], ["Sn", "4i", 0.0643, 0, 0.3142], ["Sn", "4i", 0.2767, 0, 0.8328]]}}, "notes_on_the_results": {"notes": ["No moments survive from a start with parallel spins."]}, "run_times": {"relaxation_and_ground_state": ["The learned potential PET-MAD, first guess at the structure, which DFT may not use (12 atoms): 15 s on 4 vCPUs (AMD EPYC).", "r²SCAN single point, 2 runs (12 atoms): 16 s (96 k-points, light settings) and 23 s (30 k-points, spin-polarised) on 4 vCPUs (AMD EPYC).", "r²SCAN single point, 2 runs (12 atoms): 12 s (240 k-points) and 13 s (96 k-points, spin-polarised, light settings) on 16 vCPUs (AMD EPYC).", "r²SCAN relaxation, 3 runs (12 atoms): from 15 s (108 k-points, 5 steps) to 33 s (120 k-points, 14 steps) on 16 vCPUs (AMD EPYC), summing to 76 s.", "r²SCAN single point with band energies (12 atoms, 120 k-points, bands at 168 k-points): 18 s on 16 vCPUs (AMD EPYC).", "r²SCAN single point with density of states (12 atoms, 54 k-points, 432-point k-mesh for the density of states): 9 s on 16 vCPUs (AMD EPYC).", "r²SCAN+SOC single point with density of states (12 atoms, 54 k-points, 432-point k-mesh for the density of states): 63 s on 16 vCPUs (AMD EPYC).", "Together these used 55 vCPU-minutes."]}}